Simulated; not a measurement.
{"title": "Sn (adatom) + Al (top layer) → Sn (top layer) + Al (adatom), on AlAs(110), with its path", "sort": "an adatom's exchange into the top layer", "process": "epitaxy on AlAs from the vapour, or its doping, pretreatment or contamination", "equation": "Sn (adatom) + Al (top layer) → Sn (top layer) + Al (adatom)", "surface": "AlAs(110): unreconstructed, and the face of cleavage rather than the usual one of growth. It is clean. Before the step it holds one adatom, in the lowest place that was found outside the top layer. The displaced atom ends wherever the lowest path that was found leaves it, which needn't be its own lowest place.", "series": [{"series": "an adatom's exchange into the top layer, as the dopant changes (its sublattice: cation sites; crystal: AlAs; face: (110); cover: none)", "what_changes": "the dopant", "here": "Sn"}, {"series": "an adatom's exchange into the top layer, as the crystal changes (dopant: Sn; its sublattice: cation sites; face: (110); cover: none)", "what_changes": "the crystal", "here": "AlAs"}], "method": {"slab": "The slab has 5 atomic layers, and was built at the bulk's r²SCAN+rVV10 lattice constants. Its lowest layer is held, as is the underside's ending of H. The top's reconstruction and cover were chosen, and weren't tested against others. For this record DFT relaxed all but the 24 held atoms of the slab's 73 (Al₃₀SnAs₃₀H₁₂), in a periodic cell of 12.02 by 11.33 Å at 90° (1.36 nm²) that is 25 Å high.", "dft": "Plane-wave PAW DFT in our DFT code, with a cutoff of 510 eV (around which the plane waves fade out), a 2×2 mesh of k-points shifted from Γ by 0.5 and 0.5 of a step, Gaussian smearing of 0.02 eV and a dipole correction. Structures were converged on r²SCAN+rVV10's own forces, to 0.03 eV/Å unless a doubt says otherwise, by our optimiser, in which a learned potential only chooses the next point. Each energy is then a single point with a search for lower electronic states, magnetic ones included. The values in HSE06-D3(BJ), rev-vdW-DF2 and RPBE are such single points on r²SCAN+rVV10's structures, and not those methods' own minima or saddles. RPBE has no dispersion term, so can put a state that dispersion binds, as it does a large adsorbed molecule, far too high.", "search": "Paths were searched with the potential PET-MAD (PET-MAD-S 1.6, learned from r²SCAN without spin), with D3(BJ) added. It relaxed 28 chains of images to 7 given ends, and found 28 paths, repeats included. 2 of the lowest paths were then tried in DFT. The record gives one that runs downhill from the gas if there is one, and otherwise the lowest, preferring those without side reactions. Each saddle has a negative curvature in DFT, and was followed down on both sides. A lower path, or another reaction altogether, may exist.", "zero_point_terms": "They are harmonic, from the vibrations of 6 atoms at and around the reacting bonds, with all the others held. Each is for r²SCAN+rVV10's own states, and needn't suit a method whose value is between others.", "warnings": "The optimiser's points go through the program's interface for dynamics, which can warn of a trajectory's energy whenever the search jumps to an unrelated structure. A real change of electronic state at a given structure shows against its single point, and is then listed as a doubt."}, "known_errors": ["This sort of step hasn't been checked against measurements. Where 17 of our saddles' energies from the gas were set against experiments, mostly for small molecules on silicon and metals, r²SCAN+rVV10 was off by 0.38 eV on average (70% of their mean size), and too low in 16. On the same structures the error was 0.30 eV (55%) in rev-vdW-DF2, 0.28 eV (51%) in RPBE.", "In 94 random steps of this kind, a second search with two to four times the tries found a path more than 0.1 eV lower, or one with no barrier, in 6, where barriers averaged 1.0 eV. Six slower ones hadn't ended, and neither search can find a mechanism that wasn't among its routes.", "On our structures, mostly of non-metals, VASP's single points repeated 133 of r²SCAN+rVV10's barriers to 0.008 eV on average (1% of their mean size), and 159 reaction energies to 0.012 eV (1%). A finer k-mesh moved such values by under 0.01 eV on average (under 1%), and by 0.17 eV at most.", "Energies are electronic ones, extrapolated to no smearing, with no zero-point, thermal or entropy terms and no spin–orbit coupling. They hold for this slab and coverage, and the slab's size wasn't varied for this case."], "doubts": ["Some of these results are doubtful; see the notes after them."], "reacting_bonds": {"site_and_mechanism": "the Sn adatom takes a top Al atom's place, and pushes it out onto the surface"}, "outcome": "Two saddles were found on the path.", "values": [{"quantity": "barrier", "definition": "The energy of saddle 2 less that of the surface before the step. It's the path's largest rise from a minimum to a later saddle.", "eV": {"r²SCAN+rVV10": 1.63, "HSE06-D3(BJ)": 1.61, "rev-vdW-DF2": 1.43, "RPBE": 1.39}, "agreement": "The slab's 3 methods with dispersion span 0.20 eV, or 12% of r²SCAN+rVV10's value.", "zero_point_term_to_add_eV": {"r²SCAN+rVV10": -0.02}}, {"quantity": "reverse barrier", "definition": "The energy of saddle 2 less that of the path's end. It's the largest such rise on the way back from the path's end.", "eV": {"r²SCAN+rVV10": 0.98, "HSE06-D3(BJ)": 1.0, "rev-vdW-DF2": 0.88, "RPBE": 0.76}, "agreement": "The slab's 3 methods with dispersion span 0.12 eV, or 12% of r²SCAN+rVV10's value.", "zero_point_term_to_add_eV": {"r²SCAN+rVV10": -0.01}}, {"quantity": "reaction energy", "definition": "The energy of the path's end less that of the surface before the step. It's negative where the step releases energy. The product is the minimum in which this path ends, and may not be the lowest.", "eV": {"r²SCAN+rVV10": 0.65, "HSE06-D3(BJ)": 0.61, "rev-vdW-DF2": 0.55, "RPBE": 0.63}, "agreement": "The slab's 3 methods with dispersion agree on the sign, and span 0.10 eV, or 15% of r²SCAN+rVV10's value. RPBE, without dispersion, has the same sign as r²SCAN+rVV10.", "zero_point_term_to_add_eV": {"r²SCAN+rVV10": -0.01}}, {"quantity": "reaction energy to the lowest product found", "definition": "The same equation's energy, to the lowest product found, which DFT relaxed from a like state that this or another case had reached on the same face. This case's series take this value. In it Al2 is bonded to As10, Al7, As12 and As19; Sn73 is bonded to As11, As14 and As10.", "eV": {"r²SCAN+rVV10": 0.4, "HSE06-D3(BJ)": 0.29, "rev-vdW-DF2": 0.29, "RPBE": 0.33}, "agreement": "The slab's 3 methods with dispersion agree on the sign, and span 0.11 eV, or 28% of r²SCAN+rVV10's value. RPBE, without dispersion, has the same sign as r²SCAN+rVV10."}], "rate_constants": {"about": "log₁₀ of rates in s⁻¹ over one saddle at one site, by harmonic transition-state theory. Each takes its method's energies, and r²SCAN+rVV10's quantum vibrations of the atoms that the zero-point terms cover, with those under 50 cm⁻¹ raised to that. The spread is that of the methods with dispersion. It isn't the whole error, since tunnelling, other paths, anharmonic motion and the other atoms' entropy are left out. None is given where a barrier is too low for the theory, or from a molecule that the method binds by under 3kT. They haven't been checked against measurements, and aren't rates of growth or etching.", "tables": [{"of": "From the surface before the step over saddle 2.", "rates": [{"celsius": 400, "log10_per_second": {"r²SCAN+rVV10": 0.7, "HSE06-D3(BJ)": 0.8, "rev-vdW-DF2": 2.2, "RPBE": 2.5}, "spread_in_decades": 1.5}, {"celsius": 550, "log10_per_second": {"r²SCAN+rVV10": 2.9, "HSE06-D3(BJ)": 3.0, "rev-vdW-DF2": 4.1, "RPBE": 4.4}, "spread_in_decades": 1.2}, {"celsius": 700, "log10_per_second": {"r²SCAN+rVV10": 4.4, "HSE06-D3(BJ)": 4.5, "rev-vdW-DF2": 5.5, "RPBE": 5.7}, "spread_in_decades": 1.1}]}, {"of": "Backwards from the path's end over saddle 2.", "rates": [{"celsius": 400, "log10_per_second": {"r²SCAN+rVV10": 5.6, "HSE06-D3(BJ)": 5.4, "rev-vdW-DF2": 6.3, "RPBE": 7.2}, "spread_in_decades": 0.9}, {"celsius": 550, "log10_per_second": {"r²SCAN+rVV10": 6.9, "HSE06-D3(BJ)": 6.8, "rev-vdW-DF2": 7.5, "RPBE": 8.3}, "spread_in_decades": 0.7}, {"celsius": 700, "log10_per_second": {"r²SCAN+rVV10": 7.8, "HSE06-D3(BJ)": 7.7, "rev-vdW-DF2": 8.3, "RPBE": 9.0}, "spread_in_decades": 0.6}]}]}, "states": {"about": "All of these are r²SCAN+rVV10's, unless a key names another method. An atom's number is its place in the cell, and a bonded neighbour is any atom within about 1.3 times the sum of the covalent radii, which at a saddle can be a mere contact. Energies count from the surface before the step, with any arriving gas far away. An imaginary wavenumber is from DFT's curvature along a direction that the optimiser's model gave, so its size is a lower limit. A slab's gap and edges are those of the whole thin slab at its k-points, surface states and underside included, so they aren't the material's own. Those points omit Γ, so they can overstate even the slab's gap, and serve only to compare states. The dipole is the whole cell's, and is positive where its positive end is on top.", "in_order": [{"state": "the surface before the step", "is": "a minimum", "energy_eV": 0.0, "bonded_neighbours_Å": {"Al7": "As6 2.43, As19 2.46, As4 2.47, Sn73 2.83", "Sn73": "Al7 2.83, Al8 2.83, As4 2.97, As10 3.03"}, "bader_charges_e": {"Al7": 1.85, "Sn73": -0.01}, "gap_eV": {"r²SCAN+rVV10": 1.26, "HSE06-D3(BJ)": 1.63}, "band_edges_from_the_vacuum_eV": {"r²SCAN+rVV10": {"highest_filled": -5.16, "lowest_empty": -3.89}, "HSE06-D3(BJ)": {"highest_filled": -5.3, "lowest_empty": -3.67}}, "dipole_e_Å": 0.21}, {"state": "the path's start", "is": "a minimum", "energy_eV": 0.0}, {"state": "saddle 1", "is": "a saddle", "energy_eV": 0.98, "imaginary_wavenumber_per_cm": 44, "bonded_neighbours_Å": {"Al7": "As19 2.40, As6 2.46, As4 2.55, Sn73 2.65", "Sn73": "Al7 2.65, As4 2.76"}, "bader_charges_e": {"Al7": 1.84, "Sn73": 0.04}, "gap_eV": {"r²SCAN+rVV10": 0.75, "HSE06-D3(BJ)": 1.03}, "dipole_e_Å": 0.24, "other_bonds_since_the_reactants": "Al8–Sn73 and As10–Sn73 parted"}, {"state": "intermediate 1", "is": "a minimum", "energy_eV": 0.82, "other_bonds_since_the_reactants": "As6–Sn73 formed, and Al8–Sn73 and As10–Sn73 parted"}, {"state": "saddle 2", "is": "a saddle", "energy_eV": 1.63, "imaginary_wavenumber_per_cm": 27, "bonded_neighbours_Å": {"Al7": "As19 2.55, As10 2.64, Sn73 2.77", "Sn73": "As4 2.69, As6 2.70, Al7 2.77"}, "bader_charges_e": {"Al7": 1.07, "Sn73": 0.4}, "gap_eV": {"r²SCAN+rVV10": 1.14, "HSE06-D3(BJ)": 1.42}, "dipole_e_Å": 0.08, "other_bonds_since_the_reactants": "As6–Sn73 and Al7–As10 formed, and As4–Al7, As6–Al7, Al8–Sn73 and As10–Sn73 parted"}, {"state": "the path's end", "is": "a minimum", "energy_eV": 0.65, "bonded_neighbours_Å": {"Al7": "As10 2.62, Al8 2.71, Sn73 2.82", "Sn73": "As4 2.64, As6 2.67, As19 2.68, Al7 2.82"}, "bader_charges_e": {"Al7": 0.62, "Sn73": 0.33}, "gap_eV": {"r²SCAN+rVV10": 1.58, "HSE06-D3(BJ)": 1.89}, "dipole_e_Å": 0.2, "other_bonds_since_the_reactants": "As6–Sn73, Al7–Al8, Al7–As10 and As19–Sn73 formed, and As4–Al7, As6–Al7, Al7–As19, Al8–Sn73 and As10–Sn73 parted"}]}, "structures": {"about": "Positions in Å of the reacting groups and the atoms that hold them, with the vacuum along +z. The slab is periodic in its plane, so two bonded atoms may be printed a cell apart. The minima and saddles are r²SCAN+rVV10's.", "the path's start": "As4 2.00 4.03 15.44; As6 -2.01 4.04 15.58; Al7 -0.03 5.40 15.14; Al8 4.03 5.40 15.14; As10 2.00 9.60 15.39; As19 -0.02 6.99 13.26; Sn73 2.00 6.79 16.52", "saddle 1": "As4 2.01 4.09 15.35; As6 -1.96 4.02 15.50; Al7 -0.07 5.55 15.07; Al8 4.09 5.21 14.86; As10 2.01 9.66 15.52; As19 -0.01 7.08 13.22; Sn73 0.74 5.14 17.56", "saddle 2": "As4 2.25 3.53 15.66; As6 -1.99 3.97 15.55; Al7 1.49 7.07 15.39; Al8 3.95 5.05 14.95; As10 1.95 9.66 15.27; As19 0.04 7.06 13.30; Sn73 0.23 4.98 16.70", "the path's end": "As4 2.06 3.87 15.49; As6 -2.03 4.04 15.61; Al7 2.30 7.25 16.29; Al8 3.94 5.39 15.20; As10 2.01 9.68 15.35; As19 0.00 7.01 13.22; Sn73 0.11 5.65 15.53"}, "notes_on_the_results": {"doubts": ["The single point of saddle 1 has a force of 0.13 eV/Å, where the run that made its structure had 0.01."]}, "run_times": ["relaxations with the learned potential PET-MAD and D3(BJ), 5 runs (73 atoms): 60 to 79 s each on 8 vCPUs (AMD EPYC).", "r²SCAN+rVV10 relaxation in our DFT code, with the learned potential PET-MAD choosing the steps, 6 runs (73 atoms): 43 to 109 s each on 16 vCPUs (AMD EPYC, AMD EPYC 9755).", "r²SCAN+rVV10 single point in our DFT code, with a search for lower electronic states, 11 runs (73 atoms): 143 to 606 s each on 16 vCPUs (AMD EPYC, AMD EPYC 9755).", "search for the step's paths with the learned potential PET-MAD and D3(BJ) (73 atoms): 1,637 s on 16 vCPUs (AMD EPYC).", "r²SCAN+rVV10 search for saddles and their ends in our DFT code, with the learned potential PET-MAD choosing the steps (73 atoms): 1,989 s on 16 vCPUs (AMD EPYC).", "rev-vdW-DF2 single point in our DFT code, with a search for lower electronic states, 2 runs (73 atoms): 68 to 118 s each on 16 vCPUs (AMD EPYC, AMD EPYC 9755).", "RPBE single point in our DFT code, with a search for lower electronic states, 2 runs (73 atoms): 66 to 110 s each on 16 vCPUs (AMD EPYC, AMD EPYC 9755).", "HSE06-D3(BJ) single point in our DFT code, with a search for lower electronic states (73 atoms): 20 s on one H100.", "ωB97M-V single point in our DFT code, with a search for lower electronic states (73 atoms): 48 s on one H100.", "HSE06-D3(BJ) single point in our DFT code, with a search for lower electronic states (73 atoms): 19 s on one H200.", "rev-vdW-DF2 single points on 3 structures in our DFT code, with a search for lower electronic states (73 atoms): 241 s on 16 vCPUs (AMD EPYC).", "RPBE single points on 3 structures in our DFT code, with a search for lower electronic states (73 atoms): 296 s on 16 vCPUs (AMD EPYC).", "HSE06-D3(BJ) single points on 3 structures in our DFT code, with a search for lower electronic states (73 atoms): 74 s on one H100.", "r²SCAN+rVV10 force constants by finite differences in our DFT code, 4 runs (73 atoms): 328 to 607 s each on 16 vCPUs (AMD EPYC, Intel Xeon)."]}